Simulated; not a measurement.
{"formula": "K2NiMo2O8", "space_group": "Cmce", "property": "altermagnetism and spin splitting", "method": {"name": "r²SCAN+U (U = 2.4 eV on Ni and 2.7 eV on Mo)", "program": "dft", "known_error": "Its classing of a given order agreed with a second analysis for all 137 antiferromagnets in our tests, so it is as sure as the calculated order and structure."}, "notes": ["The remaining notes are on the crystal's structure and ground state.", "In our tests on oxides of divalent Mn or Ni, the gap in r²SCAN with a U was mostly too narrow, by up to 1.8 eV.", "r²SCAN+U can choose the wrong magnetic order, or give one to a crystal that really has none."], "values": {"is_altermagnet": false, "largest_spin_moment_within_a_sphere_μB": 1.69, "best_other_order_less_best_altermagnet_meV_per_magnetic_atom": -3.7}, "structure": {"cell": {"a": 8.467, "b": 19.031, "c": 10.88}, "sites": [["K", "8e", 0.25, 0.2135, 0.25], ["K", "8f", 0, 0.1306, 0.5688], ["Ni", "8d", 0.1789, 0, 0], ["Mo", "8f", 0, 0.0304, 0.2831], ["Mo", "8f", 0, 0.1571, 0.9686], ["O", "8f", 0, 0.0029, 0.8731], ["O", "8f", 0, 0.1221, 0.2923], ["O", "8f", 0, 0.1843, 0.8137], ["O", "8f", 0, 0.233, 0.0604], ["O", "16g", 0.1627, 0.0028, 0.6358], ["O", "16g", 0.1759, 0.1091, 0.004]], "relaxed_in": "r²SCAN+U (U = 2.4 eV on Ni and 2.7 eV on Mo)", "starting_structure": "a measured one from the Crystallography Open Database"}, "ground_state": {"method": "r²SCAN+U", "program": "dft", "energy_above_hull_meV_per_atom": 4, "magnetic_order": "antiferromagnetic"}, "notes_on_the_results": {"notes": ["In the calculated order, spins are opposed in all of the Ni–Ni pairs at 3.03 Å. The real crystal's pattern can be another.", "It isn't an altermagnet, since an inversion takes one spin's atoms to the other's, which makes the two spins' bands the same at every k-point. Of the orders that were searched, the best altermagnet lies 3.7 meV per Ni higher. That compares the best order of each sort on the structure and k-points of the search's rougher runs, and so leaves out what each gains by relaxing."]}}